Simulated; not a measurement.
{"formula": "LaCu5Ga2", "space_group": "Immm", "property": "plasma frequency and Fermi velocity", "method": {"name": "r²SCAN", "program": "The DFT code and BoltzTraP2 26.3.1", "known_error": "In our tests on 28 metals, its plasma frequencies missed the measured ones by 13% in the median and were mostly too high, most of all in the magnets Fe and FeSn, at 1.7 and 2.6 times the measured."}, "notes": ["BoltzTraP2 interpolated the bands from 1926 irreducible k-points. The sums over the Fermi surface are at 300 K, without spin–orbit coupling. The plasma frequency is Drude's, unscreened. All electrons are taken to have one mean free path λ, which isn't calculated. Correlations that make electrons heavier are left out."], "structure": {"cell": {"a": 3.994, "b": 6.708, "c": 9.614}, "sites": [["La", "2a", 0, 0, 0], ["Cu", "2d", 0.5, 0, 0.5], ["Cu", "8l", 0, 0.1785, 0.367], ["Ga", "4j", 0.5, 0, 0.2529]], "relaxed_in": "r²SCAN", "starting_structure": "a calculated one from the Alexandria database"}, "values": {"plasma_frequency_eV": 5.12, "rms_fermi_velocity_1e5_m_per_s": 6.3, "resistivity_times_mean_free_path_1e-16_ohm_m2": 12.4, "lowest_plasma_frequency_eV": 4.58, "highest_plasma_frequency_eV": 6.05, "resistivity_times_mean_free_path_along_best_axis_1e-16_ohm_m2": 8.59, "resistivity_times_mean_free_path_along_worst_axis_1e-16_ohm_m2": 16.1}, "ground_state": {"method": "r²SCAN", "program": "dft", "energy_above_hull_meV_per_atom": 103, "magnetic_order": "none"}, "notes_on_the_results": {"notes": ["The plasma frequency is 6.05 eV along a, 4.59 along b and 4.58 along c, with a root mean square of 5.12. On their own k-mesh, these sums have 0.41 states per eV and atom at the Fermi level.", "The resistivity times λ is 8.59 × 10⁻¹⁶ Ω m² along a, 15.8 along c and 16.1 along b, with a harmonic mean of 12.4."]}, "run_times": {"this_property": ["r²SCAN single point with band energies (8 atoms, 320 k-points, bands at 102 k-points): 17 s on 4 vCPUs (Intel Xeon).", "r²SCAN single point with band energies, 7 runs (8 atoms, 320 k-points): from 10 s (bands at 268 k-points) to 17 s (bands at 963 k-points) on 16 vCPUs (AMD EPYC), summing to 94 s.", "BoltzTraP2, band interpolation and Boltzmann transport, 4 runs (8 atoms, 6 bands): from 10 s (102 irreducible k-points) to 29 s (1,926 irreducible k-points) on 4 vCPUs (Intel Xeon), summing to 61 s.", "Together these used 30 vCPU-minutes."]}}